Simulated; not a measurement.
{"formula": "BiAu3O6", "space_group": "C2/m", "property": "dielectric response", "method": {"name": "r²SCAN perturbation theory, at 0 K", "program": "dft", "known_error": "In our tests of r²SCAN on salts of Pb or Bi, without spin–orbit coupling, the static permittivity was typically 17% from the measured one and up to 68% (12 crystals), and no electronic permittivity under 10 was compared with a measurement."}, "notes": ["The indices and the reflectance, at normal incidence, hold well below the gap and above the vibrations, and the polarisability is by Clausius and Mossotti's relation. A single permittivity is a mean over directions, and the single index and the reflectance follow from the mean electronic permittivity. The principal indices are listed lowest first, and the birefringence is their spread.", "Tensors have x along a and y in the plane of a and b, and a Born tensor is that of the atom at its site's listed position, with a row for each direction of the field. An element's sites are numbered in the structure's order.", "The listed frequencies are harmonic, at Γ and transverse, with each degenerate set given once. Stability away from Γ wasn't calculated."], "caution": "Some of these results are doubtful; see the notes after them.", "structure": {"cell": {"a": 10.255, "b": 6.961, "c": 4.102, "beta": 94.91}, "sites": [["Bi", "2a", 0, 0, 0], ["Au", "2b", 0, 0.5, 0], ["Au", "4f", 0.25, 0.25, 0.5], ["O", "4i", 0.1521, 0, 0.555], ["O", "8j", 0.1233, 0.286, 0.1115]], "relaxed_in": "r²SCAN", "starting_structure": "a guess, made by putting other elements into another crystal's structure, and relaxing or resizing it with learned potentials"}, "values": {"static_permittivity": 20.4, "electronic_permittivity": 8.18, "ionic_permittivity": 12.2, "refractive_index": 2.86, "principal_refractive_indices": [2.391, 3.008, 3.128], "birefringence": 0.736, "reflectance_below_the_gap": 0.232, "electronic_polarisability_Å3_per_formula_unit": 24.6, "static_permittivity_tensor": [[16.4, 0, 0.5], [0, 17.6, 0], [0.5, 0, 27.3]], "electronic_permittivity_tensor": [[8.23, 0, 1.98], [0, 9.05, 0], [1.98, 0, 7.27]], "born_charges_e": [{"site": "Bi", "mean": 4.89, "tensor": [[4.68, 0, 0.23], [0, 5.58, 0], [0.18, 0, 4.42]]}, {"site": "Au1", "mean": 1.77, "tensor": [[1.68, 0, -0.06], [0, 3.8, 0], [0.68, 0, -0.17]]}, {"site": "Au2", "mean": 1.97, "tensor": [[1.89, 1.02, 1.81], [1.39, 1.7, -0.78], [0.95, -0.5, 2.33]]}, {"site": "O1", "mean": -1.9, "tensor": [[-1.68, 0, 0.02], [0, -2.44, 0], [0.67, 0, -1.57]]}, {"site": "O2", "mean": -1.71, "tensor": [[-1.7, 0.5, -0.96], [0.2, -1.97, 0.46], [-1.02, 0.3, -1.44]]}], "infrared_active_frequencies_cm-1": [46, 84, 91, 101, 107, 149, 171, 182, 187, 250, 252, 310, 483, 521, 543, 569, 656, 669], "permittivity_that_each_adds": [6.08, 1.93, 1.41, 0.17, 0.57, 0.0, 0.01, 0.09, 0.0, 0.09, 0.3, 0.3, 0.22, 0.03, 0.1, 0.37, 0.47, 0.1], "other_optical_frequencies_cm-1": [194, 198, 286, 430, 438, 508, 566, 673, 693], "highest_polar_longitudinal_frequency_cm-1": 703}, "ground_state": {"method": "r²SCAN", "program": "dft", "energy_above_hull_meV_per_atom": 0, "magnetic_order": "none"}, "notes_on_the_results": {"notes": ["The least direct gap is only 0.90 eV in r²SCAN, whose gaps are usually too narrow, and spin–orbit coupling is left out, so the electronic permittivity and the figures that follow from it may be far off.", "Of the 12.2 that the ions add to the mean permittivity, 6.08 comes from the vibration at 46 cm⁻¹ (kinetic energy 76% Bi and 21% Au), 1.93 from that at 84 cm⁻¹ (60% Bi and 37% Au) and 1.41 from that at 91 cm⁻¹ (58% Au and 41% Bi). The polar vibrations' mean frequency, weighted by what each adds and taken over inverse squares, is 60 cm⁻¹.", "The lowest optical vibration's kinetic energy is 76% Bi and 21% Au, and the highest one's 100% O.", "The structure's symmetry forbids piezoelectricity.", "The remaining notes are on the crystal's structure and ground state.", "The crystal's relaxation began in space group P-1 with 10 atoms in the primitive cell, and ended within 0.03 Å of the higher symmetry of space group C2/m.", "In r²SCAN, a gap as narrow as this crystal's is often half the real one, or less."]}, "run_times": {"this_property": ["r²SCAN DFPT Γ-point phonons, permittivity and Born charges with their ground state (10 atoms, 160 k-points, 192-point k-mesh for the field's response in a reduced basis, 480-point k-mesh for the sum of the electric susceptibility): 13 min on 16 vCPUs (AMD EPYC)."]}}